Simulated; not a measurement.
{"property": "capture of carriers at a defect's level", "host": "zinc-blende BAs", "formula": "BAs", "space_group": "F-43m", "defect": "Ti on a site of B", "symbol": "Ti_B", "level": "(+1/0)", "method": "Every value is calculated by DFT, and not measured, in our plane-wave PAW DFT code. Each is under its method's name: the screened hybrid HSE06; DD-r²SCAN, which is r²SCAN with a share of 1/ε∞ = 0.107 of unscreened exact exchange; the middle-range hybrid HISS; or plain r²SCAN, whose gap is too narrow. The cell has 216 sites, on r²SCAN's lattice, with a shifted 2×2×2 k-mesh and smooth cutoffs centred on 330 eV (HSE06 and HISS) and 360 eV (DD-r²SCAN and r²SCAN). The defect's runs and the band edges take large frozen cores for As. Each charge's start came from a search of many sites, shapes and spins in r²SCAN and HSE06. HSE06 relaxed those starts. To find two states that a downhill path joins, one charge's structure is then given the other charge and relaxed. Each method relaxed both states at those spins, and followed each along the line through the minima, with closed shells kept unpolarised. Lower electronic states were searched for at both minima's structures, and not at the other points. The points take a looser SCF tolerance than the default, which moved a test's energy by under 0.2 meV. Where the carrier leaves its orbital on the defect, the difference of the two curves is extended as a straight line. Levels have Kumagai and Oba's correction (Phys. Rev. B 89, 195205), and count from that method's own band edges. The ions beyond the cell are added, as a second vibration that a point charge displaces, to the relaxation energies, Huang–Rhys factors, light, barriers and cross-sections. Cross-sections follow Alkauskas, Yan and Van de Walle (Phys. Rev. B 90, 075202), on each method's anharmonic curves. All take HSE06's electron–phonon coupling with the bands within 26 meV of the edge, uncorrected for the cell's charge, and a point charge's Sommerfeld factor at HSE06's harmonic mean mass. That analysis is by our own code. There is no spin–orbit coupling, dispersion term, vibrational entropy or narrowing of the gap by vibrations.", "lab_check": {"result": "This kind missed most of the marks that were set before it was compared with measurements. Only its levels passed. The figures are HSE06's, mostly for Si, Ge and GaN, and no gate oxide or silicon nitride was checked.", "levels": "Passed in HSE06 and DD-r²SCAN, and missed in the other two. 55 of 57 were found, and missed by 0.13 eV on average (10% of the gap), and by up to 0.67. DD-r²SCAN's missed by 0.13, HISS's by 0.18 and r²SCAN's by 0.28. Differences within a host missed by 0.14 eV, which is 90% of their mean size, though those over 0.2 eV had the right sign in 93% of pairs. The only three in oxides (Ga₂O₃ and ZnO) were all about 0.4 eV too shallow (34 to 71% of their depth). HSE06's gaps of GaN and AlN are 8% too narrow, and the other hybrids' 5 to 16% too wide. Oxides' gaps may be further off.", "relaxation_energies": "Missed. 20 were too large by 0.17 eV on average (53% of the measured mean), as an offset and not a factor, and the other hybrids' were larger still. In GaN about 0.07 eV of that comes from how the measured ones are defined. Changes within a host were good to 28%, and those over 0.1 eV had the right sign in 96% of pairs. Ten phonon energies were 37% too low, largely as they leave out the ions beyond the cell.", "light": "Missed. All 16 energies were too low, by 0.45 eV on average (17%; DD-r²SCAN's missed by 12% and HISS's by 11%) and by up to 1.3 in ZnO, though changes over 0.2 eV within a host all had the right sign. Ten widths in GaN were within 11% on average, but their order was unreliable.", "cross_sections": "Missed badly. 30 of 44 got a value. The 16 that release under three times their relaxation energy were off by a median factor of 10, and by up to 10⁵. The other 14 were off by a median factor of about 6,000, and by up to 10¹⁰ or more, nearly all too low, as were all 7 at attractive centres.", "barriers": "Missed. The cross-sections' own had a value for only 11, which missed by 0.02 eV on average, or as much as their size. Of the 16 classical barriers on the curves, 8 were under 0.1 eV, and the rest were 0.12 to 2.3 eV. So a high barrier or a small cross-section here doesn't show that the real capture is slow."}, "known_error": "A random sample, of 69 levels of 25 defects, was repeated in HSE06 in a cell about twice as large, at one k-point. In gaps over 2 eV the levels moved by 0.3% of the gap on average, the relaxation energies by 1.5% of their mean and the barriers by 5% of theirs. In narrower gaps those were 1.3%, 7% and 27%, the last mostly in a few cases. Cross-sections typically moved under twofold, but at worst by over 10⁵ (in Ge). By the later, fuller set of those repeats, about one in nine distances between the minima, and one in seven Huang–Rhys factors, moved by 10% or more. Searching 26 crossings in all coordinates changed their barriers by about 20% of their mean, and lowered 5 by over 0.1 eV. In a small cell, VASP's HSE06 repeated 172 sums of the two relaxation energies to 0.3% of their mean in the wider gaps, and to 0.5% in the narrower. In one more it ended in another electronic state, and was 55% higher. A barrier that rests on an extended curve is rough. Searching 47 defects again, with three times the random moves, found a state that was over 0.1 eV lower at 5 of their 154 stable charges (3%), all in oxides.", "definitions": "Q is the mass-weighted distance along the straight line from the higher charge's minimum (x = 0) to the lower's (x = 1). A charge's relaxation energy is its energy at the other's structure above its own minimum. Its phonon energy is from the cell's curvature along Q about that minimum, and its Huang–Rhys factor counts the phonons in its relaxation. A barrier on the curves is the least classical energy at which the two states meet, with the carrier at its band's edge. Tunnelling or a crossing off the line can make a real activation energy far lower, and a repulsive centre's field adds to it. Marcus's is (released − λ)²/4λ, for the mean relaxation energy λ, where the two are within twofold. A capture is inverted if it releases more than the final charge's relaxation energy. Light's energies are vertical ones, between the level and that band's edge. They're given where they lie in the gap and both charges keep the carrier on the defect, and don't show that it glows. A width is at half height, for a Gaussian. It takes one vibration along the line for all those in the cell, and so is narrower than they would give wherever soft and stiff ones both take part. A cross-section is for direct capture by many phonons alone, into one final structure, and is the coefficient over √(3kT/m), with the density-of-states mass. It leaves out capture through excited or hydrogen-like states, other vibrations, Auger capture and light, so a real one can be far larger. The carrier is taken to be in its band, though many oxides trap holes by themselves. A host's atom between the sites, with an empty site beside it, has sometimes just swung aside by about 1 Å, with its bonds whole. A small v is a vacancy.", "notes_with_values_in_HSE06_unless_they_name_another_method": ["Some of these results are doubtful; see the notes after them."], "band_gap_eV": {"HSE06": 1.82, "DD-r²SCAN": 1.88, "HISS": 2.15, "r²SCAN": 1.38}, "level_above_valence_band_eV": {"HSE06": 0.3, "DD-r²SCAN": 0.36, "HISS": 0.25, "r²SCAN": 0.22}, "distance_between_the_minima_u½Å": {"HSE06": 0.58, "DD-r²SCAN": 0.58, "HISS": 0.58, "r²SCAN": 0.57}, "longest_move_of_an_atom_Å": {"HSE06": 0.02, "DD-r²SCAN": 0.02, "HISS": 0.02, "r²SCAN": 0.02}, "states": [{"charge": 1, "net_spin_μB": 0, "structure_in_HSE06": "One Ti lies on a 4-fold site of B, with 4 As at 2.37 Å.", "relaxation_energy_eV": {"HSE06": 0.04, "DD-r²SCAN": 0.04, "HISS": 0.04, "r²SCAN": 0.03}, "phonon_energy_meV": {"HSE06": 30, "DD-r²SCAN": 30, "HISS": 32, "r²SCAN": 29}, "Huang_Rhys_factor": {"HSE06": 1.2, "DD-r²SCAN": 1.2, "HISS": 1.3, "r²SCAN": 1.2}}, {"charge": 0, "net_spin_μB": 1, "structure_in_HSE06": "One Ti lies on a 4-fold site of B, with 4 As at 2.38 Å.", "relaxation_energy_eV": {"HSE06": 0.04, "DD-r²SCAN": 0.04, "HISS": 0.04, "r²SCAN": 0.03}, "phonon_energy_meV": {"HSE06": 30, "DD-r²SCAN": 30, "HISS": 32, "r²SCAN": 29}, "Huang_Rhys_factor": {"HSE06": 1.2, "DD-r²SCAN": 1.2, "HISS": 1.3, "r²SCAN": 1.1}}], "electron_capture": {"reaction": "Ti_B(+1) + e⁻ → Ti_B(0)", "centre": "attractive", "energy_released_eV": {"HSE06": 1.53, "DD-r²SCAN": 1.52, "HISS": 1.9, "r²SCAN": 1.15}, "barrier_rests_on_an_extended_curve_in": "HSE06, DD-r²SCAN, HISS and r²SCAN", "barrier_on_the_curves_eV": {"HSE06": "over 2.5", "DD-r²SCAN": "over 2.5", "HISS": "over 2.5", "r²SCAN": "over 2.5"}, "Marcus's_barrier_eV": {"HSE06": "over 2.5", "DD-r²SCAN": "over 2.5", "HISS": "over 2.5", "r²SCAN": "over 2.5"}, "emitted_light_eV": {"HSE06": 1.49, "DD-r²SCAN": 1.49, "HISS": 1.85, "r²SCAN": 1.12}, "its_width_at_0_K_eV": {"HSE06": 0.08, "DD-r²SCAN": 0.08, "HISS": 0.09, "r²SCAN": 0.08}, "absorbed_light_that_frees_the_carrier_eV": {"HSE06": 1.57, "DD-r²SCAN": 1.56, "HISS": 1.94, "r²SCAN": 1.19}, "doubts_on_the_cross_section": "In HSE06 the capture releases over three times its relaxation energy, where one vibration gives far too little, and other routes usually take over. An attractive centre often captures much faster through its hydrogen-like states.", "direct_multiphonon_cross_section_at_300_K_cm²": {"HSE06": "under 1e-24", "DD-r²SCAN": "under 1e-24", "HISS": "under 1e-24", "r²SCAN": "under 1e-24"}, "in_HSE06": {"coupling_eV_per_u½Å": 0.021, "coupling_taken_at": "Ti_B(+1)", "Sommerfeld_factor_at_300_K": 9.2}}, "hole_capture": {"reaction": "Ti_B(0) + h⁺ → Ti_B(+1)", "centre": "neutral", "energy_released_eV": {"HSE06": 0.3, "DD-r²SCAN": 0.36, "HISS": 0.25, "r²SCAN": 0.22}, "barrier_on_the_curves_eV": {"HSE06": 0.46, "DD-r²SCAN": 0.7, "HISS": 0.28, "r²SCAN": 0.25}, "Marcus's_barrier_eV": {"HSE06": 0.46, "DD-r²SCAN": 0.69, "HISS": 0.27, "r²SCAN": 0.25}, "emitted_light_eV": {"HSE06": 0.26, "DD-r²SCAN": 0.32, "HISS": 0.21, "r²SCAN": 0.19}, "its_width_at_0_K_eV": {"HSE06": 0.08, "DD-r²SCAN": 0.08, "HISS": 0.09, "r²SCAN": 0.08}, "absorbed_light_that_frees_the_carrier_eV": {"HSE06": 0.33, "DD-r²SCAN": 0.39, "HISS": 0.3, "r²SCAN": 0.26}, "doubts_on_the_cross_section": "In HSE06 the capture releases over three times its relaxation energy, where one vibration gives far too little, and other routes usually take over. The coupling along the line is very weak, as it is where symmetry forbids it, so other vibrations, or a band just past the edge, may carry the capture. The coupling is that of one of several orbitals of nearly the same energy, so the carrier's own may differ.", "direct_multiphonon_cross_section_at_300_K_cm²": {"HSE06": 9.7e-24, "DD-r²SCAN": "under 1e-24", "HISS": 1.6e-22, "r²SCAN": 2.4e-22}, "in_HSE06": {"coupling_eV_per_u½Å": 0.0, "coupling_taken_at": "Ti_B(+1)", "Sommerfeld_factor_at_300_K": 1.0, "coefficient_at_300_K_cm³_per_s": 1.6e-16, "cross_section_cm²": {"150 K": 2.3e-24, "450 K": 3.4e-23}, "its_activation_energy_near_300_K_eV": 0.07}}, "agreement_between_methods": {"the_level_lies": {"in the gap's lower half": "HSE06, DD-r²SCAN, HISS and r²SCAN"}, "the_lower_barrier_on_the_curves_is": {"the hole's": "HSE06, DD-r²SCAN, HISS and r²SCAN"}, "the_electron's_capture_is": {"inverted": "HSE06, DD-r²SCAN, HISS and r²SCAN"}, "the_hole's_capture_is": {"inverted": "HSE06, DD-r²SCAN, HISS and r²SCAN"}, "range_of_λ_among_the_hybrids_as_percent_of_its_mean": 13}, "atoms_in_HSE06": {"orbital_that_takes_the_carrier": "By Löwdin's projections at x = 0.5 and one k-point, which can make like atoms differ, it has 86% on Ti1 (mostly d), and 1% on the half of the atoms that is furthest from the defect.", "bonds_and_near_distances_that_change_most_Å_from_+1_to_0": ["B4–As8 2.059 → 2.047", "B3–As9 2.059 → 2.047", "B1–As5 2.059 → 2.047", "As7–B5 2.059 → 2.047", "B2–As6 2.059 → 2.047", "B6–As10 2.059 → 2.047"], "columns": "atom | place at x = 0, in Å from the defect's middle | move to x = 1, in Å | moments at x = 0 and 1, in μB | Bader charges likewise", "nearest_atoms": ["Ti1 | 0.00 0.00 0.00 | 0.00 0.00 0.00 | 0.00 0.83 | 1.47 1.39", "As1 | -1.37 1.37 -1.37 | 0.01 0.00 -0.01 | 0.00 0.02 | -0.58 -0.56", "As2 | -1.37 -1.37 1.37 | 0.01 0.00 0.01 | 0.00 0.02 | -0.58 -0.56", "As3 | 1.37 -1.37 -1.37 | 0.00 0.00 -0.01 | 0.00 0.02 | -0.58 -0.56", "As4 | 1.37 1.37 1.37 | -0.01 0.00 0.01 | 0.00 0.02 | -0.58 -0.56", "B1 | -2.45 0.01 2.45 | 0.00 -0.01 0.01 | 0.00 0.01 | 0.20 0.21", "B2 | -0.01 2.45 2.45 | 0.01 0.00 0.01 | 0.00 0.01 | 0.20 0.21", "B3 | -0.01 -2.45 -2.45 | 0.01 0.00 -0.01 | 0.00 0.01 | 0.20 0.21", "B4 | 0.01 -2.45 2.45 | -0.01 0.00 0.01 | 0.00 0.01 | 0.20 0.21", "B5 | 0.01 2.45 -2.45 | -0.01 0.00 -0.01 | 0.00 0.01 | 0.20 0.21", "B6 | 2.45 0.01 -2.45 | 0.00 -0.01 -0.01 | 0.00 0.01 | 0.20 0.21", "As5 | -3.63 -1.20 3.63 | 0.00 0.00 0.01 | 0.00 0.00 | -0.19 -0.19", "As6 | 1.20 3.63 3.63 | 0.00 0.00 0.01 | 0.00 0.00 | -0.19 -0.19", "As7 | -1.20 3.63 -3.63 | 0.00 0.00 -0.01 | 0.00 0.00 | -0.19 -0.19", "As8 | -1.20 -3.63 3.63 | 0.00 0.00 0.01 | 0.00 0.00 | -0.19 -0.19", "As9 | 1.20 -3.63 -3.63 | 0.00 0.00 -0.01 | 0.00 0.00 | -0.19 -0.19", "As10 | 3.63 -1.20 -3.63 | 0.00 0.00 -0.01 | 0.00 0.00 | -0.19 -0.19"]}, "curves_in_HSE06": {"columns": "x | Q in u½Å | the cell's energy in eV above its own minimum, of Ti_B(+1) | of Ti_B(0). Brackets mark a point that the curve leaves out, as one charge's electrons are changing their state there or before it, and a dash one that wasn't obtained.", "points": ["-8.67 | -5.01 | 2.594 | –", "-6.32 | -3.65 | 1.395 | –", "-4.11 | -2.37 | 0.596 | (0.817)", "-1.97 | -1.14 | 0.138 | 0.315", "0.00 | 0.00 | 0.000 | 0.036", "0.50 | 0.29 | 0.009 | 0.009", "1.00 | 0.58 | 0.036 | 0.000", "2.97 | 1.71 | 0.320 | 0.142", "5.04 | 2.91 | 0.931 | 0.603", "7.14 | 4.12 | 1.879 | 1.403", "9.33 | 5.39 | 3.228 | 2.603"]}, "host_crystal": {"primitive_cell_Å": ["2.3922 -2.3922 0.0000", "-2.3922 0.0000 -2.3922", "2.3922 2.3922 0.0000"], "supercell_matrix": [[-3, 0, 3], [-3, 0, -3], [-3, -6, -3]], "nearest_image_Å": 14.4, "means_over_directions_in_r²SCAN": {"optical_permittivity": 9.33, "static_permittivity": 9.39, "mean_longitudinal_optical_phonon_meV": 87}, "masses_of_one_band_and_valley_in_HSE06": {"electron": {"density_of_states": 0.35, "harmonic_mean": 0.28}, "hole": {"density_of_states": 0.47, "harmonic_mean": 0.22}}}, "notes_on_the_results": {"notes_with_values_in_HSE06_unless_they_name_another_method": ["This Ti_B(+1) lies 0.20 eV above the lowest that was found at that charge, and so is metastable. The level between the two charges' lowest states is at 0.50 eV from the valence band's edge."]}, "run_times": ["HSE06 relaxation and search for lower electronic states in our DFT code, 4 runs (216 atoms): 34 to 66 s each on one H100.", "HSE06 in our DFT code: both charges' relaxations, the points of both curves, and the searches for lower electronic states (216 atoms): 270 s on one H100.", "HSE06 relaxation of the perfect supercell, and band edges in the primitive cell, in our DFT code (216 atoms): 12 s on one H100.", "HSE06 electron–phonon couplings with the band edges in our DFT code (216 atoms): 85 s on one H100.", "DD-r²SCAN in our DFT code: both charges' relaxations, the points of both curves, and the searches for lower electronic states (216 atoms): 326 s on one H100.", "DD-r²SCAN relaxation of the perfect supercell, and band edges in the primitive cell, in our DFT code (216 atoms): 22 s on one H200.", "HISS in our DFT code: both charges' relaxations, the points of both curves, and the searches for lower electronic states (216 atoms): 503 s on one H100.", "HISS relaxation of the perfect supercell, and band edges in the primitive cell, in our DFT code (216 atoms): 23 s on one H100.", "r²SCAN in our DFT code: both charges' relaxations, the points of both curves, and the searches for lower electronic states (216 atoms): 1,770 s on 32 vCPUs (AMD EPYC 9755).", "r²SCAN relaxation of the perfect supercell, and band edges in the primitive cell, in our DFT code (216 atoms): 34 s on 32 vCPUs (AMD EPYC)."]}